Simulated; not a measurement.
{"formula": "Sr2In2O5", "space_group": "Ima2", "property": "point defect", "of": {"defect": "interstitial In"}, "method": {"name": "HSE06 supercell at one k-point, with the atoms held where r²SCAN left them after a search in PBEsol, and corrected for its size", "program": "VASP 6.6.1, with our DFT code for the band gap and the permittivities, and pydefect 0.10.1 for the correction", "known_error": "This sort of defect wasn't checked systematically, but donors' levels deeper than 0.1 eV were 0.3 eV from measured ones on average, and anion vacancies' 0.5 eV."}, "notes": ["Charges from +3 to +1 were calculated, in a supercell of 90 atoms whose images lie 12.2 Å apart. There, at one mean-value k-point, away from Γ, VASP relaxed nine defect structures with PBEsol, and then, with r²SCAN, the best at each charge that the defect held. A relaxation stops, often at its first step in the second functional, once it is predicted to gain under 4 meV more in the first or 8 meV in the second, and that gain is counted. One that runs out of steps may have up to 50 meV left. The size correction (after Kumagai and Oba) uses a static permittivity of 11.4 to 15.8 by axis.", "Only its likeliest places were calculated, so a lower one may have been missed. Only the nearest neighbours are listed, so longer bonds may be left out.", "The remaining notes are on the crystal's structure and ground state.", "The gap of an oxide of Zn, Cd, In or tetravalent Sn in r²SCAN is often half the real one."], "caution": "Some of these results are doubtful; see the notes after them.", "structure": {"cell": {"a": 15.862, "b": 6.066, "c": 5.837}, "sites": [["Sr", "8c", 0.107, 0.025, 0], ["In", "4a", 0, 0, 0.4866], ["In", "4b", 0.25, 0.5634, 0.028], ["O", "4b", 0.25, 0.6178, 0.3858], ["O", "8c", 0.0161, 0.7442, 0.2403], ["O", "8c", 0.1385, 0.0782, 0.4436]], "relaxed_in": "r²SCAN", "starting_structure": "a measured one from the Crystallography Open Database"}, "values": {"host_band_gap_eV": 2.3, "stable_charges": null, "transition_levels": [{"charges": "+3/+1", "above_valence_band_eV": null, "below_conduction_band_eV": null}, {"charges": "+1/0", "above_valence_band_eV": null, "below_conduction_band_eV": null}]}, "ground_state": {"method": "r²SCAN", "program": "our DFT code", "energy_above_hull_meV_per_atom": 46, "magnetic_order": "none"}, "notes_on_the_results": {"notes": ["VASP then ran HSE06 on four of the defect's structures and on the perfect cell, with the atoms held. Those are the states that were stable in r²SCAN or might become so, and the hybrid hasn't tested any other charge. The valence-band top is the perfect cell's highest level, moved by r²SCAN's step from its k-point to the true top, and the gap of 2.3 eV is HSE06's by our DFT code.", "As the Fermi level rises through the gap, the defect's charge seems to go from +3 to +1, then 0. (+3/+1) isn't settled: at a charge of +2, the study in r²SCAN, with self-interaction taken out, traps its electron, and the hybrid binds it less than that study does, and by under 0.6 eV if at all, on a structure from that study. Whatever that state's energy, the charges +3 and +1 cross 1.73 eV above the valence-band top and 0.57 eV below the conduction-band bottom. The charge of +1 may not be stable at all, since the state at a charge of +2 may lie lower. (+1/0) is shallow: no supercell had that charge, and a hydrogen-like model with a calculated band mass of 0.33 free-electron masses binds it by roughly 0.027 eV. No negative state was found to be stable in the gap.", "Counting from the valence-band top, the study from r²SCAN's energies, in the same gap, has (+3/+2) at 1.39 eV; (+2/+1) unsettled at 1.99 eV; (+1/0) shallow, about 0.027 eV from the conduction-band bottom by a hydrogen-like model. That study's energy at a charge of +2 isn't plain r²SCAN's, whose self-interaction tends to spread a carrier. The trapped electron's energy is taken from its orbital, as calculated in the same structure without that carrier. Not all of that study's levels are settled.", "At a charge of +3, it has 5 O at 2.13 to 2.18 Å, and one In atom has moved 1.3 Å away from it. At a charge of +1, it has 2 O at 2.18 Å, and one In atom has moved 0.8 Å away from it.", "With self-interaction taken out, the study in r²SCAN traps an electron 0.91 eV from the conduction-band bottom, at a charge of +2. Methods can differ by half an eV or more on such a carrier, even on one structure.", "No run was made at a charge of 0, so a deeper state there isn't ruled out. No run was made at a negative charge, since the search stops where PBEsol shows no level of the defect's own for more electrons, so such a state isn't ruled out.", "These further numbers aren't settled. A state at a charge of +2 isn't counted, since a carrier is bound less than in r²SCAN with its self-interaction taken out. If it is counted, then by HSE06's own states, at +3, +2 and +1, the metastable (+3/+2) lies 0.49 eV below the conduction-band bottom."]}, "run_times": {"this_property": ["Our DFT code, r²SCAN single point (18 atoms, 32 k-points): 14 s on 4 vCPUs (Intel Xeon 6975P-C).", "Our DFT code, HSE06 single point (18 atoms, 64 k-points): 2.0 min on 16 vCPUs (AMD EPYC).", "Our DFT code, r²SCAN single point with band energies (18 atoms, 64 k-points, bands at 4 k-points): 25 s on 4 vCPUs (Intel Xeon).", "Our DFT code, r²SCAN DFPT Γ-point phonons, permittivity and Born charges with their ground state (18 atoms, 120 k-points, further k-points of its own for the field's response): 1.8 min on 16 vCPUs (AMD EPYC).", "pydefect, finite-size charge corrections, 21 runs: 2 to 4 s each on 4 vCPUs, summing to 49 s.", "Its runs, timed or not, include those on the perfect crystal, and the semilocal search for the defect's structures."]}}